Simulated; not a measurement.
{"formula": "Ni4AuZn3", "space_group": "Pmma", "property": "optical response and colour of a metal", "method": {"name": "r²SCAN", "program": "dft", "known_error": "In our tests on 21 metals, its reflectance near 633 nm missed the measured one by 4 percentage points in the median, but by 19 to 28 in copper, TiN and AuAl₂, and in an earlier test by 38 in VN."}, "notes": ["The spectrum is that of independent particles, without local fields or spin–orbit coupling. The free electrons' damping isn't calculated, but taken as 0.1 eV. The transitions between bands are smeared by 0.1 eV, and their lifetimes, which would smooth peaks and dips, are left out.", "A reflectance is a flat surface's at normal incidence, and the colour is that of its mirror reflection in daylight. They and ε are means over polarisations. The film is free-standing and has that mean ε, and the sunlight is AM1.5G. The sphere is far smaller than the wavelength, and a value for a range is a mean over photon energy. The dip is the lowest clear local minimum from 390 to 750 nm, and its place is only rough.", "The lowest plasmon is taken as the first energy at which ε₁ rises through zero with an ε₂ under 2, or under 5 if that zero is sharp. The strongest peak of energy loss can lie far higher. Over 8 eV ε₁ often grazes zero, so the plasmon can be many eV wide, and another zero could have counted. Its energy hasn't been tested against measurement."], "structure": {"cell": {"a": 8.347, "b": 5.465, "c": 4.29}, "sites": [["Ni", "4g", 0, 0.2645, 0], ["Ni", "4k", 0.25, 0.2621, 0.3809], ["Au", "2c", 0, 0, 0.5], ["Zn", "2d", 0, 0.5, 0.5], ["Zn", "2e", 0.25, 0, 0.904], ["Zn", "2f", 0.25, 0.5, 0.8934]], "relaxed_in": "r²SCAN", "starting_structure": "a calculated one from the Alexandria database"}, "values": {"unscreened_plasma_energy_of_free_electrons_eV": 4.45, "least_unscreened_plasma_energy_over_polarisations_eV": 4.1, "polarisation_of_plasmon_and_onset": "along c", "lowest_plasmon_eV": 12.05, "interband_onset_eV": null, "reflectance_percent": {"450 nm": 47, "550 nm": 55, "633 nm": 59, "650 nm": 60}, "permittivity_at_633_nm": {"ε1": -6.3, "ε2": 16}, "dip_in_reflectance": {"wavelength_nm": 390, "reflectance_percent": 42}, "interband_ε2": {"0.5 eV": 83, "0.75 eV": 45, "1 eV": 35, "1.25 eV": 30, "1.5 eV": 24, "2 eV": 16, "3 eV": 10, "5 eV": 6.2}, "plasmonic_quality_−ε1/ε2_at_633_nm": 0.39, "colour_CIELAB": {"L*": 79, "a*": 0, "b*": 8, "C*": 8}, "sunlight_absorbed_by_an_opaque_piece_percent": 38, "daylight_through_a_10_nm_film_percent": 30, "width_of_hyperbolic_range_eV": 0.0, "absorption_of_a_small_sphere_in_water_um2_per_um3": {"400 to 700 nm": 20, "700 to 1350 nm": 5.0}, "mean_interband_ε2_from_800_to_2500_nm": 39}, "ground_state": {"method": "r²SCAN", "program": "dft", "energy_above_hull_meV_per_atom": 45, "magnetic_order": "none"}, "notes_on_the_results": {"notes": ["The free electrons' plasma energy is 4.45 eV (4.6 along a, 4.1 along b and 4.7 along c). The plasmon is given for light polarised along c, where the crystal conducts best. With the transitions between bands, the lowest plasmon lies at 12.05 eV, where that polarisation's ε₁ rises through zero and ε₂, with the free electrons' part, is 1.9.", "For light polarised along c, the ε₂ of the transitions between bands is already over 1 at 0.3 eV, the lowest energy that is looked at, so no onset is given. A clear window, in which it stays under 1 just above the plasmon, is looked for only where the plasmon lies under 5 eV.", "At 633 nm, depending on the polarisation, it reflects 61% along a, 55% along b and 61% along c, a contrast of 6 points.", "The absorption of a small sphere of it in water has no strong, clear peak between 0.5 and 5 eV, but rises to 83 μm² per μm³ by 5 eV. The sphere's plasmon needs ε₁ near −3.5 and a small ε₂.", "From 2.71 eV to 3.59 eV, ε₁ is negative for one polarisation and positive for another. But to count as hyperbolic it has to be larger in size than ε₂ in both, and no such range is 0.05 eV wide. Within that stretch it comes nearest at 3.00 eV, where ε is −0.41 + 10i along a, 1.7 + 11i along b and −1.7 + 10i along c."]}, "run_times": {"this_property": ["r²SCAN single point with independent-particle optics (16 atoms, 320 k-points, 160-point k-mesh for the optics, 233 bands, k·p interpolation between the k-points): 2.5 min on 4 vCPUs (AMD EPYC)."]}}